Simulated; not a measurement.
{"formula": "Ca6TiO8", "space_group": "Fm-3m", "property": "band gap", "method": {"name": "HSE06, without phonons or spin–orbit coupling, but for the values that name the coupling", "program": "dft", "known_error": "In our tests on 35 oxides of early transition metals to which it gave over 4 eV, HSE06's gap was always wider than the measured one, mostly an edge of absorption, by 1.0 eV on average."}, "structure": {"cell": {"a": 9.416}, "sites": [["Ca", "24d", 0, 0.25, 0.25], ["Ti", "4a", 0, 0, 0], ["O", "8c", 0.25, 0.25, 0.25], ["O", "24e", 0.2131, 0, 0]], "relaxed_in": "r²SCAN", "starting_structure": "a calculated one from the Alexandria database"}, "values": {"band_gap_eV": 5.2, "gap_type": "direct", "valence_top_at": "Γ", "conduction_bottom_at": "Γ", "least_direct_gap_eV": 5.2, "band_gap_with_spin_orbit_eV": 5.18}, "ground_state": {"method": "r²SCAN", "program": "dft", "energy_above_hull_meV_per_atom": 15, "band_gap_eV": 3.98, "magnetic_order": "none"}, "notes_on_the_results": {"notes": ["The gap with spin–orbit coupling is HSE06's, less the 0.02 eV that the coupling takes from the gap in r²SCAN on this structure."]}, "run_times": {"this_property": ["HSE06 single point with band energies (15 atoms, 3×3×3 k-mesh, bands at 1 k-point): 18 s on 16 vCPUs (AMD EPYC).", "r²SCAN+SOC single point with band energies (15 atoms, 4×4×4 k-mesh, with a search for the band edges): 20 s on 16 vCPUs (AMD EPYC).", "Together these used 10 vCPU-minutes.", "Of these, the runs added for a study of the band edges with spin–orbit coupling used 5.3 vCPU-minutes."]}}